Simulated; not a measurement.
{"formula": "Sr7Mn4O13", "space_group": "P2_1/c", "property": "altermagnetism and spin splitting", "method": {"name": "r²SCAN+U (U = 1.7 eV on Mn)", "program": "dft", "known_error": "Its classing of a given order agreed with a second analysis for all 137 antiferromagnets in our tests, so it is as sure as the calculated order and structure."}, "notes": ["The remaining notes are on the crystal's structure and ground state.", "In our tests on oxides, the gap in r²SCAN with a U missed measured ones by 0.5 eV on average, and was about as often too wide as too narrow.", "r²SCAN+U can choose the wrong magnetic order, or give one to a crystal that really has none."], "values": {"is_altermagnet": false, "largest_spin_moment_within_a_sphere_μB": 3.1, "best_other_order_less_best_altermagnet_meV_per_magnetic_atom": -40}, "structure": {"cell": {"a": 6.864, "b": 9.801, "c": 10.085, "beta": 94.28}, "sites": [["Sr", "2a", 0, 0, 0], ["Sr", "4e", 0.1634, 0.1407, 0.3017], ["Sr", "4e", 0.336, 0.011, 0.6616], ["Sr", "4e", 0.4938, 0.1782, 0.0372], ["Mn", "4e", 0.0747, 0.6649, 0.9236], ["Mn", "4e", 0.2688, 0.6768, 0.7203], ["O", "2c", 0, 0, 0.5], ["O", "4e", 0.0046, 0.6064, 0.7275], ["O", "4e", 0.1608, 0.2461, 0.544], ["O", "4e", 0.1727, 0.6733, 0.3331], ["O", "4e", 0.3386, 0.5904, 0.9157], ["O", "4e", 0.3453, 0.5281, 0.6222], ["O", "4e", 0.4974, 0.2284, 0.2993]], "relaxed_in": "r²SCAN+U (U = 1.7 eV on Mn)", "starting_structure": "a calculated one from the Materials Project"}, "ground_state": {"method": "r²SCAN+U", "program": "dft", "energy_above_hull_meV_per_atom": 25, "magnetic_order": "antiferromagnetic"}, "notes_on_the_results": {"notes": ["In the calculated order, spins are opposed in all of the Mn1–Mn2 pairs at 2.53 Å and in all at 3.54 Å. An element's sites are numbered as they come in the structure. The real crystal's pattern can be another.", "It isn't an altermagnet, since an inversion takes one spin's atoms to the other's, which makes the two spins' bands the same at every k-point. Of the orders that were searched, the best altermagnet lies 40 meV per Mn higher. That compares the best order of each sort on the structure and k-points of the search's rougher runs, and so leaves out what each gains by relaxing."]}}